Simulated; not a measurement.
{"formula": "C6H18HgMnN4Sb2Se5", "space_group": "P-1", "property": "one free layer's structure and bands, and the energy to peel it off the crystal", "method": {"name": "r²SCAN+rVV10, with HSE06 for the gap that is marked so", "program": "dft", "known_error": "Layers with moments or a Hubbard U are all but untested against measurement, and in our tests of r²SCAN+rVV10 on others its exfoliation energies lay within the wide scatter of measurements for three crystals and 35% under the one measurement for a fourth, the gaps of 11 monolayers were on average a fifth narrower than tunnelling spectra give on a substrate (which itself narrows them), and the ionisation energies of three dichalcogenides were within 0.15 eV of the usual values on a substrate, so that with the narrow gaps their affinities came out 0.4 to 0.6 eV too large, while wide-gap BN's ionisation energy was 1.5 eV too small. Those tests were all without HSE06."}, "notes": ["Here k is in the reciprocal vectors of the layer's cell.", "The layer's other figures leave out spin–orbit coupling.", "The free layer keeps the order of spins that it has within the crystal, and no other was tried.", "The shortest contact between the crystal's layers is H–H.", "The layer was relaxed with about 14 Å of vacuum between its images, keeping its symmetry, and wasn't tested for distortions or unstable vibrations. Its cell is converged to about 0.3% by its stress, with any steps made between relaxations in fixed cells.", "The space group and the ground state are the bulk crystal's, as are the sizes of the errors in the later notes, though their warnings about the method hold for the layer too.", "The remaining notes are on the crystal's structure and ground state.", "Without a U, the gap in r²SCAN+rVV10 of a compound with moments on an open d shell can be several times too narrow.", "r²SCAN+rVV10 can choose the wrong magnetic order, or give one to a crystal that really has none."], "caution": "Some of these results are doubtful; see the notes after them.", "values": {"exfoliation_energy_meV_per_Å2": 18.9, "exfoliation_energy_meV_per_atom": 20, "layer_band_gap_eV": 1.65, "layer_gap_is_direct": true, "layer_valence_top_at": "k = (0.5, 0)", "layer_conduction_bottom_at": "k = (0.5, 0)", "layer_band_gap_hse06_eV": 2.08, "layer_band_gap_with_spin_orbit_eV": 1.61, "layer_ionisation_energy_eV": 3.84, "layer_electron_affinity_eV": 2.2, "layer_magnetic_order": "antiferromagnetic", "layer_thickness_between_outermost_nuclei_Å": 12.8, "layer_strain_when_freed_percent": {"least": -0.7, "greatest": 1.0}, "layer_spacing_in_the_crystal_Å": 11.51, "shortest_contact_between_layers_Å": 2.55}, "structure": {"free_layer": {"layer_group_in_its_standard_setting": "p-1", "cell": {"a": 7.52, "b": 10.706, "gamma": 93.72}, "columns": ["element", "x", "y", "height_Å", "moment_within_its_sphere_μB"], "atoms": [["N", 0.9131, 0.547, -4.716, -0.03], ["N", 0.6119, 0.6071, -3.174, -0.01], ["N", 0.9372, 0.355, -2.778, -0.01], ["N", 0.0679, 0.6938, -2.591, -0.01], ["N", 0.9321, 0.3062, 2.591, 0.01], ["N", 0.0628, 0.645, 2.778, 0.01], ["N", 0.3881, 0.3929, 3.174, 0.01], ["N", 0.0869, 0.453, 4.716, 0.03], ["H", 0.7531, 0.5872, -6.398, 0.0], ["H", 0.9749, 0.4068, -6.121, 0.0], ["H", 0.1083, 0.6446, -5.932, 0.0], ["H", 0.6691, 0.4647, -5.341, 0.0], ["H", 0.9617, 0.7389, -5.07, 0.0], ["H", 0.4985, 0.6508, -5.069, 0.0], ["H", 0.1342, 0.4395, -4.848, 0.0], ["H", 0.6903, 0.7423, -4.585, 0.0], ["H", 0.9748, 0.2359, -4.452, 0.0], ["H", 0.7691, 0.3046, -4.373, 0.0], ["H", 0.2606, 0.7564, -4.048, 0.0], ["H", 0.2458, 0.5939, -3.698, 0.0], ["H", 0.5233, 0.5306, -3.093, 0.0], ["H", 0.5598, 0.6778, -2.642, 0.0], ["H", 0.0142, 0.7796, -2.631, 0.0], ["H", 0.0683, 0.3462, -2.532, 0.0], ["H", 0.8655, 0.2916, -2.2, 0.0], ["H", 0.1526, 0.6981, -1.794, 0.0], ["H", 0.8474, 0.3019, 1.794, 0.0], ["H", 0.1345, 0.7084, 2.2, 0.0], ["H", 0.9317, 0.6538, 2.532, 0.0], ["H", 0.9859, 0.2204, 2.631, 0.0], ["H", 0.4402, 0.3222, 2.642, 0.0], ["H", 0.4767, 0.4693, 3.093, 0.0], ["H", 0.7542, 0.4061, 3.698, 0.0], ["H", 0.7394, 0.2436, 4.048, 0.0], ["H", 0.2309, 0.6954, 4.373, 0.0], ["H", 0.0252, 0.7641, 4.452, 0.0], ["H", 0.3097, 0.2577, 4.585, 0.0], ["H", 0.8658, 0.5605, 4.848, 0.0], ["H", 0.5015, 0.3492, 5.069, 0.0], ["H", 0.0383, 0.2611, 5.07, 0.0], ["H", 0.3309, 0.5353, 5.341, 0.0], ["H", 0.8917, 0.3554, 5.932, 0.0], ["H", 0.0251, 0.5932, 6.121, 0.0], ["H", 0.2469, 0.4128, 6.398, 0.0], ["Hg", 0.2277, 0.069, -2.663, 0.0], ["Hg", 0.7723, 0.931, 2.663, 0.0], ["Mn", 0.8634, 0.5449, -2.324, -4.1], ["Mn", 0.1366, 0.4551, 2.324, 4.1], ["Sb", 0.7407, 0.0239, -1.43, 0.0], ["Sb", 0.4322, 0.3106, -0.445, 0.0], ["Sb", 0.5678, 0.6894, 0.445, 0.0], ["Sb", 0.2593, 0.9761, 1.43, 0.0], ["C", 0.739, 0.5575, -5.348, 0.0], ["C", 0.9912, 0.4287, -5.051, 0.0], ["C", 0.0372, 0.6556, -4.982, 0.0], ["C", 0.6284, 0.6471, -4.581, 0.0], ["C", 0.9121, 0.3221, -4.203, 0.0], ["C", 0.1679, 0.6758, -3.835, 0.0], ["C", 0.8321, 0.3242, 3.835, 0.0], ["C", 0.0879, 0.678, 4.203, 0.0], ["C", 0.3716, 0.3529, 4.581, 0.0], ["C", 0.9628, 0.3444, 4.982, 0.0], ["C", 0.0088, 0.5713, 5.051, 0.0], ["C", 0.261, 0.4425, 5.348, 0.0], ["Se", 0.9203, 0.9846, -3.588, 0.0], ["Se", 0.4058, 0.2953, -3.021, 0.0], ["Se", 0.4547, 0.8972, -2.097, 0.0], ["Se", 0.2432, 0.5005, -0.078, 0.01], ["Se", 0.8703, 0.8451, -0.024, 0.0], ["Se", 0.1297, 0.1549, 0.024, 0.0], ["Se", 0.7568, 0.4995, 0.078, -0.01], ["Se", 0.5453, 0.1028, 2.097, 0.0], ["Se", 0.5942, 0.7047, 3.021, 0.0], ["Se", 0.0797, 0.0154, 3.588, 0.0]], "relaxed_in": "r²SCAN+rVV10"}, "bulk_crystal": {"cell": {"a": 7.51, "b": 10.675, "c": 12.544, "alpha": 69.18, "beta": 78.74, "gamma": 87.26}, "sites": [["N", "2i", -0.0035, 0.285, 0.2723], ["N", "2i", 0.1364, 0.9587, 0.2467], ["N", "2i", 0.206, 0.2236, 0.083], ["N", "2i", 0.4734, 0.2268, 0.2136], ["H", "2i", -0.0136, 0.1194, 0.0709], ["H", "2i", -0.0008, 0.9383, 0.2695], ["H", "2i", 0.0485, 0.3723, 0.272], ["H", "2i", 0.0404, 0.3645, 0.9806], ["H", "2i", 0.1074, 0.7446, 0.6577], ["H", "2i", 0.1522, 0.7739, 0.8269], ["H", "2i", 0.1399, 0.9039, 0.0983], ["H", "2i", 0.1614, 0.6001, 0.8516], ["H", "2i", 0.1652, 0.4265, 0.0582], ["H", "2i", 0.1766, 0.1372, 0.9582], ["H", "2i", 0.196, 0.8752, 0.2941], ["H", "2i", 0.3431, 0.974, 0.1047], ["H", "2i", 0.3696, 0.6541, 0.9514], ["H", "2i", 0.4038, 0.3322, 0.9347], ["H", "2i", 0.4258, 0.4143, 0.0976], ["H", "2i", 0.4413, 0.8516, 0.7833], ["H", "2i", 0.4666, 0.1719, 0.0191], ["H", "2i", 0.5149, 0.2757, 0.2617], ["Hg", "2i", 0.1628, 0.3332, 0.7202], ["Mn", "2i", 0.2012, 0.1335, 0.286], ["Sb", "2i", 0.2954, 0.574, 0.3793], ["Sb", "2i", 0.4323, 0.1714, 0.5315], ["C", "2i", 0.0722, 0.6863, 0.8362], ["C", "2i", 0.0874, 0.3399, 0.0633], ["C", "2i", 0.1349, 0.1181, 0.0517], ["C", "2i", 0.1952, 0.9814, 0.1216], ["C", "2i", 0.3955, 0.262, 0.0244], ["C", "2i", 0.4889, 0.3214, 0.0929], ["Se", "2i", 0.1301, 0.3423, 0.4951], ["Se", "2i", 0.1661, 0.6195, 0.1917], ["Se", "2i", 0.2463, -0.003, 0.4953], ["Se", "2i", 0.3404, 0.096, 0.7549], ["Se", "2i", 0.4034, 0.5227, 0.6884]], "relaxed_in": "r²SCAN+rVV10", "starting_structure": "a measured one from the Crystallography Open Database"}}, "ground_state": {"method": "r²SCAN+rVV10", "program": "dft", "energy_above_hull_meV_per_atom": 70, "magnetic_order": "antiferromagnetic"}, "notes_on_the_results": {"notes": ["Where the edges lie is less sure than the gap, since other valleys may come close.", "In HSE06, by the DFT code, at the same positions and without spin–orbit coupling, the layer's gap is 2.08 eV. The crystal's gap in HSE06 is 2.15 eV.", "In the DFT code's r²SCAN+rVV10, the layer's gap is 1.61 eV with spin–orbit coupling and 1.65 eV without. The run with the coupling was started with the spins along the layer's normal."]}, "run_times": {"this_property": ["r²SCAN+rVV10 single point, 10 runs (74 atoms, spin-polarised): from 48 s to 74 s (both of those: 3×3×3 k-mesh) on 16 vCPUs, summing to 10 min.", "r²SCAN+rVV10 relaxation in a fixed cell, 7 runs (74 atoms, spin-polarised): from 2.5 min (9 k-points, cell with vacuum, 10 steps) to 3.9 min (3×3×3 k-mesh, 11 steps) on 16 vCPUs, summing to 21 min.", "r²SCAN+rVV10 single point with band energies, 5 runs (74 atoms, spin-polarised, cell with vacuum): from 1.7 min (9 k-points, bands at 16 k-points) to 3.6 min (9 k-points, bands at 42 k-points) on 16 vCPUs, summing to 13 min.", "HSE06 single point with band energies, 2 runs (74 atoms, spin-polarised): 3.5 min (6 k-points, bands at 4 k-points) and 6.1 min (4 k-points, bands at 2 k-points, cell with vacuum) on 32 vCPUs.", "PBEsol+U single point, 2 runs (74 atoms, 4 k-points, spin-polarised): 11 s and 24 s (cell with vacuum) on 16 vCPUs (AMD EPYC).", "HSE06 single point, 2 runs (74 atoms, spin-polarised): 91 s (6 k-points) and 3.0 min (4 k-points, cell with vacuum) on 32 vCPUs.", "r²SCAN+rVV10+SOC single point with band energies (74 atoms, 6 k-points, bands at 11 k-points, cell with vacuum): 3.7 min on 16 vCPUs (AMD EPYC).", "Together these used 20 vCPU-hours."]}}